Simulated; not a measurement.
{"formula": "Zn3GeF8", "space_group": "Cm", "property": "lattice thermal conductivity", "of": {"temperature_K": 300}, "method": {"name": "harmonic phonons by finite displacements in r²SCAN", "program": "Our DFT code for the forces and phonopy 4.13 for the interpolation, with our own scripts for the force constants and sums", "known_error": "In our tests of r²SCAN, 11 of 136 crystals with a measured structure had an imaginary mode, and in 7 crystals whose lowest mode was at 20i to 73i cm⁻¹, VASP's lay within 9 cm⁻¹ of it."}, "notes": ["Wavevectors q are in the reciprocal axes of the conventional cell.", "The remaining notes are on the crystal's structure and ground state.", "The gap of a halide in r²SCAN is typically 25 to 35% too narrow, by our tests."], "caution": "Some of these results are doubtful; see the notes after them.", "structure": {"cell": {"a": 11.859, "b": 4.043, "c": 8.553, "beta": 116.78}, "sites": [["Zn", "2a", 0, 0, 0], ["Zn", "2a", 0.0907, 0, 0.4676], ["Zn", "2a", 0.2743, 0, 0.9261], ["Ge", "2a", 0.3608, 0, 0.4214], ["F", "2a", 0.0947, 0, 0.87], ["F", "2a", 0.1039, 0, 0.2546], ["F", "2a", 0.2372, 0, 0.6773], ["F", "2a", 0.3198, 0, 0.1887], ["F", "2a", 0.4666, 0, 0.9897], ["F", "2a", 0.5437, 0, 0.4758], ["F", "2a", 0.8172, 0, 0.9472], ["F", "2a", 0.9073, 0, 0.4063]], "relaxed_in": "r²SCAN", "starting_structure": "a calculated one from the Alexandria database"}, "values": {"conductivity_W_per_m_K": null}, "ground_state": {"method": "r²SCAN", "program": "our DFT code", "energy_above_hull_meV_per_atom": 109, "magnetic_order": "none"}, "notes_on_the_results": {"notes": ["No conductivity was calculated, since the Boltzmann equation needs every phonon to be real.", "There are imaginary modes at 6 of the 6 wavevectors that were calculated. The lowest calculated mode is 43i cm⁻¹ at q = (1, 0, 1/2). It has 53% of its kinetic energy on F, 36% on Ge and 11% on Zn, and moves the atoms mostly along b. F moves furthest. So the crystal would distort at 0 K, unless zero-point motion prevents it. Heat can make such a structure stable, which harmonic phonons can't show."]}, "run_times": {"this_property": ["Our DFT code, r²SCAN single point, 193 runs: from 11 s (12 atoms, 64 k-points) to 37 s (24 atoms, 32 k-points) on 4 vCPUs (AMD EPYC), summing to 80 min.", "Our DFT code, r²SCAN DFPT permittivity and Born charges with their ground state (12 atoms, 54 k-points, further k-points of its own for the field's response): 14 s on 16 vCPUs (AMD EPYC).", "phonopy, phonon spectrum and thermal properties from given force constants (12 atoms): 5 s on 4 vCPUs (AMD EPYC).", "phonopy, phonon density of states from given force constants (12 atoms): 3 s on 4 vCPUs (AMD EPYC).", "Together these used 5.4 vCPU-hours."]}}